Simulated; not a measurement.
{"step": "(Cp)* → cyclo[CCHCHCHCH]* + H*", "abbreviations": {"Cp": "cyclopentadienyl, C5H5"}, "face": "RhAl(110)", "about": "Part of a network of reactions for the thermal atomic layer deposition of RhAl on itself. The slab was cut from the crystal at rev-vdW-DF2's lattice (a = 2.990 Å), and is 6.4 Å thick, with its lowest 50% of atoms held and Al and Rh outermost. In rev-vdW-DF2 it had the lowest surface energy of 8 endings of 5 low-index faces that aren't polar, each in its smallest cell, at chemical potentials midway between those of the film's equilibria with its two neighbouring solids. In rev-vdW-DF2's tests of this slab with Cl, CO and an adatom, a finer k-mesh than the energies' moved an energy of adsorption by up to 0.04 eV (2.3%), a wider cell (where the site was the same) by 0.009 eV (0.5%), and more held layers by 0.06 eV (3.7%), where the percentages are of those energies' mean size.", "method": "Plane-wave PAW DFT in our DFT code. rev-vdW-DF2 made the structures and vibrations, from starts that learned potentials proposed, and r²SCAN+rVV10, optB88-vdW and RPBE are single points on those structures. optB88-vdW is close kin to rev-vdW-DF2, so their agreement shows little, and RPBE has no dispersion, so it binds large fragments too weakly. A star marks what is adsorbed. Each fragment is alone in its cell on a clean face, where a film that grows is crowded and rough. Energies are electronic, with no zero-point energy unless they say so. The slab is Al32Rh32, with its lowest 32 atoms held, in a cell of 1.01 nm² by 22.5 Å, with a dipole correction. Its k-mesh is 2×2 shifted for structures and 3×3 for energies, which are extrapolated from a Gaussian smearing of 0.2 eV. Each energy had a search for lower electronic states. rev-vdW-DF2's also tested for a magnet, and the other methods have spin only where it found one. Wavenumbers are with the slab held still, so by the reduced mass the stretch of a bond to one of its atoms is too low, by up to about half where that atom is much the lighter. Reactants and products are each at their lowest found, and apart, from runs that aren't among those timed here. Atoms count as bonded within 1.22 times the sum of their covalent radii plus 0.1 Å, and hollows of different stacking aren't told apart.", "search": "The learned potential PET-MAD began 18 scans and 40 guesses with the bonds half made, and refined the lowest, which it also tried at 24 other places. Another learned potential climbed from 32 copies of the lowest tops. DFT tried 2 of the lowest paths, and a lower one may exist. Moves between sites and conformers are taken to be faster than the step. One calculator jumped between all these structures, which is the likely cause of any warning on its trajectory's energy.", "known_errors": ["Against 15 barriers of small molecules on Ru, Rh, Ir and NiAl, derived from measurements (three are those of functionals that match molecular beams, one of them RPBE), the mean absolute error was 0.41 eV (46% of the mean size) in rev-vdW-DF2, 0.50 (55%) in r²SCAN+rVV10, 0.35 (39%) in optB88-vdW and 0.16 (18%) in RPBE. On average rev-vdW-DF2 put the 7 from the gas 0.56 eV (77%) too low, the 5 splittings on the surface 0.29 eV (31%) too low and the 3 recombinations 0.28 eV (22%) too high. In rev-vdW-DF2, 29 differences between them of over 0.2 eV (0.87 on average) were 58% off, and 86% had the right sign. So rev-vdW-DF2 missed our pass mark (0.2 eV and 25%, with differences under 50% off and 85% right in sign). RPBE met it. Trends between faces are barely tested. No measured case had a halogen, a precursor or a large ligand, or was on Mo or a silicide.", "A random 162 steps were searched again on PET-MAD alone, about three times as hard and from another seed. In rev-vdW-DF2 its top was over 0.1 eV lower (about 14% of a typical barrier) in 24, and that much higher in 11. Only 10 of the lower ones were converged saddles that lead to the products, and those were at most 0.5 eV lower.", "As a test of the program alone, VASP made r²SCAN+rVV10 single points on the same structures for 1099 steps of smaller fragments without spin. Its barriers differed from our DFT code's by a mean 0.004 eV (0.6% of their mean size), and by at most 0.03."], "outcome": "The top is a saddle that was converged on DFT's forces, with a negative curvature along its mode. DFT relaxations from its two sides gave the structures before and after it. Those could stop at 0.05 eV/Å, so either may be a shelf and no true minimum.", "top_above_the_reactants_eV": {"rev-vdW-DF2": 0.97, "r²SCAN+rVV10": 0.98, "optB88-vdW": 1.0, "RPBE": 0.96, "range": "0.04 eV, 4% of their mean size (0.03 eV without RPBE)"}, "reaction_energy_eV": {"rev-vdW-DF2": 0.45, "r²SCAN+rVV10": 0.47, "optB88-vdW": 0.44, "RPBE": 0.54, "range": "0.10 eV, 21% of their mean size (0.03 eV without RPBE)", "signs": "agree"}, "rates": {"about": "By transition-state theory, at kT/h over the highest in free energy of the top and the two sides, with no tunnelling, diffusion or count of equivalent paths. Where two fragments meet, a constant is per site, and is to be multiplied by both coverages. The adsorbate's atoms vibrate harmonically on a rigid slab, with imaginary modes and those under 50 cm⁻¹ raised to that, which understates the entropy of what is loosely bound.", "°C": [200, 300, 400], "forward": {"rev-vdW-DF2_zero_point_change_to_the_top_eV": -0.16, "rev-vdW-DF2_prefactor_over_the_top_at_300_°C_per_s": "5.7e+12", "log10_rate_constant_per_s": {"rev-vdW-DF2": [4.0, 5.6, 6.7], "r²SCAN+rVV10": [3.9, 5.5, 6.7], "optB88-vdW": [3.7, 5.4, 6.5], "RPBE": [4.2, 5.7, 6.9], "range": [0.5, 0.3, 0.4], "range_without_RPBE": [0.3, 0.2, 0.2]}}, "backward": {"rev-vdW-DF2_zero_point_change_to_the_top_eV": 0.0, "rev-vdW-DF2_prefactor_over_the_top_at_300_°C_per_s": "1.4e+13", "log10_rate_constant_per_s": {"rev-vdW-DF2": [7.6, 8.6, 9.3], "r²SCAN+rVV10": [7.7, 8.7, 9.4], "optB88-vdW": [7.1, 8.2, 9.0], "RPBE": [8.7, 9.5, 10.1], "range": [1.6, 1.3, 1.1], "range_without_RPBE": [0.6, 0.5, 0.4]}}}, "in_rev-vdW-DF2": {"apart": {"(Cp)*": "C to 1 Rh (×3)", "cyclo[CCHCHCHCH]*": "C to 1 Al; C to 1 Rh (×2)", "H*": "H to 1 Al and 2 Rh"}, "along_the_path": {"before": {"eV_against_the_top_on_the_structures_mesh": -0.93, "parting_C3–H4_Å": 1.09, "bonded": "C to 1 Rh; C to 1 Al (×3)"}, "top": {"eV_against_the_top_on_the_structures_mesh": 0.0, "parting_C3–H4_Å": 1.75, "bonded": "C to 1 Rh; C to 1 Al and 1 Rh; H to 1 Rh; C to 1 Al"}, "after": {"eV_against_the_top_on_the_structures_mesh": -0.33, "parting_C3–H4_Å": 3.0, "bonded": "C to 1 Rh; C to 1 Al and 1 Rh; H to 1 Al and 2 Rh; C to 1 Al"}}, "at_the_top": {"bonds_to_the_slab_Å": {"C1–Rh(s)": [2.27], "C3–Rh(s)": [2.12], "C3–Al(s)": [2.25], "H4–Rh(s)": [1.62], "C5–Al(s)": [2.28]}, "own_bonds_Å": {"C1–C3": 1.46, "C3–C5": 1.43, "C5–C7": 1.44, "C1–C9": 1.45, "C7–C9": 1.38}, "bader_charge_e": -0.71, "bader_charges_e": {"C1": -0.11, "C3": -0.38, "C5": -0.27, "C7": -0.04, "C9": -0.06}, "work_function_eV": {"clean": 5.05, "with_it": 4.67}, "d_band_centre_of_the_bonded_atoms_when_clean_eV": -1.61, "largest_move_of_a_slab_atom_Å": 0.23, "wavenumbers_cm-1": "745i 84 104 193 200 219 333 401 566 593 679 715 748 803 809 870 992 1007 1040 1088 1153 1257 1294 1348 1451 1866 3056 3075 3115 3133", "structure_Å": "C1 0.00 0.00 2.07; H2 -0.92 0.55 2.28; C3 1.23 0.68 1.66; H4 1.06 2.41 1.60; C5 2.30 -0.07 2.24; H6 3.35 0.23 2.26; C7 1.75 -1.18 2.98; H8 2.34 -1.92 3.52; C9 0.38 -1.14 2.88; H10 -0.33 -1.80 3.37; Rh(s) -0.43 -0.31 -0.14; Al(s) 2.25 -0.44 -0.01; Rh(s) 1.27 2.05 0.04"}}, "run_times": ["a search for a fragment's poses with the learned potential PET-MAD (74 atoms): 446 s on 16 vCPUs (AMD EPYC).", "a search for a step's saddles with the learned potential PET-MAD (74 atoms): 714 s on 16 vCPUs (AMD EPYC).", "rev-vdW-DF2 search for a saddle and its ends in our DFT code, with the learned potential PET-MAD choosing the steps (74 atoms): 398 s on 16 vCPUs (AMD EPYC).", "rev-vdW-DF2 relaxation of a slab in our DFT code (64 atoms): 21 s on 16 vCPUs (AMD EPYC).", "rev-vdW-DF2 single point on a slab in our DFT code, with a search for lower electronic states, 3 runs (64 to 74 atoms): 12 to 177 s each on 16 vCPUs (AMD EPYC).", "r²SCAN+rVV10 single point on a slab in our DFT code, with a search for lower electronic states, 2 runs (64 to 74 atoms): 55 to 217 s each on 16 vCPUs (AMD EPYC, Intel Xeon).", "optB88-vdW single point on a slab in our DFT code, with a search for lower electronic states, 2 runs (64 to 74 atoms): 19 to 26 s each on 16 vCPUs (AMD EPYC).", "RPBE single point on a slab in our DFT code, with a search for lower electronic states, 2 runs (64 to 74 atoms): 16 to 62 s each on 16 vCPUs (AMD EPYC, Intel Xeon).", "searches for saddles and their ends with a learned potential, and not DFT (74 atoms): 5 s on one shared H100.", "rev-vdW-DF2 force constants of an adsorbate by finite differences in our DFT code, 2 runs (74 atoms): 285 to 364 s each on 16 vCPUs (AMD EPYC, Intel Xeon)."]}